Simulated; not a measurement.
{"formula": "MgSn2O3", "space_group": "Pnma", "property": "large polarons", "method": {"name": "r²SCAN, by Fröhlich's model and Feynman's solution of it, from the band masses, the Born charges and the vibrations at Γ", "program": "dft", "known_error": "In our tests on six simple semiconductors and halides, the electrons' coupling lay within 20% of the value that follows from measurements in five (listed by Devreese, arXiv:cond-mat/0004497) and was half of it in CuCl (whose measured phonon we took from memory), and holes, edges of d or f bands and compounds of Pb, Bi or Po weren't tested."}, "notes": ["Spin–orbit coupling is left out. Where an edge is made of the levels of Sn, other than s levels, it can change that carrier's mass severalfold, and the other values change with the mass.", "Masses are in electron masses, at the polar phonons' energy from each band edge, and α is the Fröhlich coupling. The model leaves out short-range forces, which can trap a carrier whatever its α.", "Here k is in the reciprocal vectors of the cell that is given.", "The remaining notes are on the crystal's structure and ground state.", "The gap in r²SCAN is typically 20 to 30% too narrow, by our tests."], "caution": "Some of these results are doubtful; see the notes after them.", "structure": {"cell": {"a": 6.298, "b": 3.62, "c": 16.485}, "sites": [["Mg", "4c", 0.2205, 0.25, 0.1681], ["Sn", "4c", 0.2677, 0.25, 0.5037], ["Sn", "4c", 0.3571, 0.25, 0.8326], ["O", "4c", 0.0409, 0.25, 0.2675], ["O", "4c", 0.088, 0.25, 0.0513], ["O", "4c", 0.1771, 0.25, 0.6346]], "relaxed_in": "r²SCAN", "starting_structure": "a calculated one from the Open Quantum Materials Database"}, "values": {"electron_frohlich_coupling": 1.01, "electron_polaron_binding_meV": 53, "electron_polaron_mass_m_e": 0.47, "hole_frohlich_coupling": 1.52, "hole_polaron_binding_meV": 81, "hole_polaron_mass_m_e": 0.97, "mean_longitudinal_polar_phonon_meV": 51}, "ground_state": {"method": "r²SCAN", "program": "dft", "energy_above_hull_meV_per_atom": 101, "magnetic_order": "none"}, "notes_on_the_results": {"notes": ["ε∞ is 6.43 and ε₀ is 16.0, and 1/ε∞ − 1/ε₀, as a mean over directions, is 0.0935. The longitudinal polar modes that screen most lie between 28 and 72 meV.", "Electrons, at the zone-boundary point k = (0.5, 0, 0): the conductivity mass is 0.39, and α uses ⟨√m⟩² = 0.40, over 2 bands. Summed over the polar modes, α is 1.01, and with a mean phonon of 52 meV the length √(ħ/2mω) is 13.6 Å. The polaron is bound by 53.0 meV, and its mass is 0.47. By direction and band, the masses run from about 0.23 to 0.76 or more, so one mass stands for them only roughly.", "Holes, at Γ: the conductivity mass is 0.65, and α uses ⟨√m⟩² = 0.95. Summed over the polar modes, α is 1.52, and with a mean phonon of 52 meV the length √(ħ/2mω) is 8.8 Å. The polaron is bound by 81.5 meV, and its mass is 0.97. With the band's anisotropy, the coupling adds to the polaron's mass, to first order, as α = 2.10 would in a round band. By direction and band, the masses run from about 0.31 to 5.4 or more, so one mass stands for them only roughly.", "Each band within 0.12 eV of an edge is calculated out to 0.4 Å⁻¹ from it, and interpolated smoothly between the calculated directions. The conductivity mass is from the carriers' mean squared speed in those bands, by Boltzmann's weights. Their kT is set to two fifths of the phonons' energy, so that a parabolic band's current would be carried at that energy.", "For the coupling and the range of masses, a band is taken as a parabola in each direction, which understates α and the polaron's mass where it flattens further out. Where it doesn't reach the phonons' energy, the parabola is fitted where it comes nearest to that, and is rough. In the coupling, a split-off band counts by its Boltzmann factor at 300 K, or is left out if it's over 0.04 eV away and flat in some direction. A polaron's mass is the conductivity mass times the factor that Feynman's whole solution gives for the ellipsoid that best fits its band.", "With so narrow a calculated gap, ε∞ and a light band's mass can be far off, and the polarons' values with them."]}, "run_times": {"this_property": ["r²SCAN DFPT Γ-point phonons, permittivity and Born charges with their ground state (24 atoms, 48 k-points, 231-point k-mesh for the density and further k-points of its own for the field's response): 4.8 min on 16 vCPUs (AMD EPYC).", "r²SCAN single point with band energies, 2 runs (24 atoms, 30 k-points, bands at 56 k-points): 13 s each on 16 vCPUs (AMD EPYC).", "r²SCAN single point with band energies (24 atoms, 30 k-points, bands at 10 k-points): 21 s on 4 vCPUs (AMD EPYC).", "Together these used 85 vCPU-minutes."]}}